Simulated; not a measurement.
{"film": "amorphous In–Ga–Zn oxide (In:Ga:Zn = 3:1:1)", "defect": "a proton", "series": "Protons in whole cells of amorphous In–Ga–Zn oxides, from film to film", "method": "Plane-wave PAW DFT in our DFT code, at the one k-point (¼, ¼, ¼) and at the film's own fixed lattice. r²SCAN found the structures, with the middle of a smooth cutoff at 330 eV in the searches and then at 540 eV. HSE06, DD-PBE0 and HISS are single points at those structures, at 510 eV. DD-PBE0 has 1/ε∞ = 0.26 of exact exchange, by the film's calculated ε∞, and HISS is a double range-separated hybrid. An even number of electrons was relaxed without spin, and then tested for a lower magnetic state in r²SCAN, but not in the hybrids. \"HSE06, relaxed\" has each structure converged again in HSE06. The search alone was at the k-point (½, ½, ½). A site is named by the metals about its O in the perfect film. The proton was relaxed from three starts on every O, and from more on the lower ones, with no anneal of the film. The hydride was relaxed in holes throughout the cell, and again about the lowest. A minimum or a hop wasn't kept if its atoms that move over 0.5 Å are 20 or more, and form a chain across the cell, and so join their own images. A glass can relax for good when it's disturbed. So at low or limiting minima the defect was undone and the film relaxed, and any gain of over 0.05 eV was added back there, and at each minimum that is nearer to that film than to the first. That test can miss a gain, so a low site may still owe some of its depth to one. It can also find a gain that a form hadn't taken, which puts that form too high. At −1, H was also searched throughout the cell as a hydroxyl beside two electrons that metals trap, mostly by drawing two metals together as the O between them made way. That search was at (¼, ¼, ¼), and passed over any form whose undoing left the glass itself lower. Each such form has its own correction for images. It had no hops, so how fast it arises is unknown. Hops between those minima were then tried in rounds, the likeliest to carry the flow first, by nudged elastic bands or from guessed saddles, and each saddle was converged and relaxed down both sides. It gets the lesser of their gains, and lies no lower than either. A converged elastic band also joins its own ends, at its top, and a low one that failed to was run longer, with twice the images. A band can step over a narrow saddle or a gain, or pass through a minimum or a hop that spans the cell, and so may join its ends too low. The search paired only minima whose O lie within 3.5 Å in the perfect film, and tried at most two hops between two O. But the film can shift two O together, so a last stage also allowed pairs whose O lie further apart, and any hop that was guessed to be low. It tried those that were likely to lower the way across, in up to six rounds. The long-range barrier is the top of the lowest way that was found from a site to its own periodic image, over the cell's lowest site, without the zero-point energy. The diffusivity D is that of one defect in equilibrium on the whole periodic network, as the mean of three axes. The search aims at the lowest way in any direction, so D is often that of one channel, which repeats from cell to cell. Rates are from harmonic transition-state theory with quantum modes and no thermal expansion, times Skodje and Truhlar's tunnelling factor for a parabolic barrier. A prefactor is one saddle's rate divided by exp(−barrier/kT), so it includes the zero-point energy, which the barrier leaves out. Every method's rate has r²SCAN's prefactor, in which any other mode within 15 cm⁻¹ of zero counts as 15. The modes are the whole cell's, at the search's settings. A site's share of the time includes its vibrations' free energy, and a rate from the lowest site counts only for that site's share. Only the sites and saddles that matter most were converged at 540 eV, and have their own hybrids and modes. The rest keep the search's energies, moved as those moved on average, though a hybrid can reorder them by a few tenths of an eV. A linear fit of ours, of the hybrids' energies to interatomic distances, then picked any further minima of charge +1 that a hybrid might put under the lowest, and up to three of those were converged too. One was passed over if it lay in another relaxed film, or if its own or a neighbour's undoing showed a gain in r²SCAN, or by that fit one of over half its depth in a hybrid. No value is the fit's. It also picked saddles to converge, where their assumed heights made a hybrid's way across seem too low or too high. A step's free energy is never taken as lower than that of either end. Where unconverged minima more than halved D in that way, the weightiest were converged too. A missed hop would make D too low, and a missed deeper site too high. A real film also has rarer and deeper sites than one cell, and other defects that trap, so fewer defects should move more slowly there. A formation energy has the Fermi level at the same method's conduction edge, with the atoms at rest, counts O from ½O₂ and H from ½H₂, and has Kumagai and Oba's correction for a charge's images, as the mean over the cell's converged structures at that charge. The level is the Fermi level at which the lowest forms that were found at the two charges tie, wherever they lie in the cell. It's counted from that edge, so one in the gap is negative. D at the edge is for the Fermi level at the conduction edge, if the proton freely becomes the cell's lowest hydride or, where that was searched, its lowest hydroxyl beside two trapped electrons, which are assumed not to move. It counts H's own three modes in each. A hydride can in fact hop, which may raise it by several decades where the (+1/−1) level is in the gap, while a lower form at −1 would lower it. In, Ga and Zn count as bonded to O within 2.65, 2.35 and 2.5 Å, and to H within 2.45, 2.2 and 2.25. A bond to O is broken or made if it passes that by 0.15 Å on both sides.", "film's_making": "The film is modelled by 8 cubic, periodic and stoichiometric cells of 168 atoms, with no surface and no hydrogen of their own. A learned potential cooled each from a melt, at 10 K/ps from 1,900 to 700 K, at no pressure. r²SCAN relaxed the cells to zero pressure, though a cube keeps a shear stress of about 1 GPa, and aged them: it put a vacancy (neutral, and +2) or a proton at each O, or a hydride beside each metal atom, relaxed, undid that and relaxed again, and kept any form that was over 0.04 eV lower with no O–O or metal–metal bond. A wider search can still find lower ones. A sputtered or ALD film isn't made so, and its structure may differ.", "known_errors": "In six cells of different compositions, r²SCAN's search went on with more starts at every O and about 70% more hops, but within its limits on which minima it pairs. That moved the barrier by at most 0.04 eV (3%), and D at 300 °C by at most 0.4 of a decade. An anneal by a learned potential, of 32 ps at up to 900 K, then led to a deeper site in two, by 0.12 and 0.18 eV (9 and 15% of the barrier, and about a decade in D), or in all six, by up to 0.5, if changes that span the cell count. In 14 cells the lowest site and the two weightiest saddles were converged again in a cell eight times as large, in r²SCAN at the lower cutoff and with no new search. The heights of 27 saddles moved by 0.12 eV (root mean square; 9% of the mean barrier), and by up to 0.3, while 1 didn't converge. None of those cells was of lowered density. Some of a site's depth in a hybrid may be a gain of the film's that r²SCAN lacks. The remaining tests were of single hops in such films. At the full cutoff and with opposite finite differences, 12 hops' r²SCAN prefactors moved by 0.08 of a decade (root mean square; 20%), but the harmonic approximation itself wasn't tested. At the same structures, 31 r²SCAN barriers differed in VASP by 0.05 eV (root mean square; 6%). Against the RPA at the same structures, 36 barriers of defects with H were on average 12% lower in r²SCAN, and 7 to 8% in HSE06 and DD-PBE0, while HISS's scattered by 12%. For 24 of bare vacancies, the root mean square difference was 5% in HSE06 and DD-PBE0, 10% in r²SCAN and 14% in HISS.", "lab_check": "For H⁺ in crystalline In₂O₃, HSE06's diffusivity at 450 °C was 6 times the measured one, within our bar of 30 times, but its activation energy was 44% (0.21 eV) too high, which misses our bar of 25%. In amorphous InGaZnO₄, HSE06's diffusivity (a geometric mean of eight cells) was off from four measured ones by a factor of 12 (from the logarithms' root mean square), within the bar of 30, being about 12 times too low at 100 °C and 19 times too high at 400. Its activation energy was 54% (0.44 eV) over the slope through those four, which misses the bar of 25%, and the other methods' were 46 to 68% over. The search was widened after the first comparison, in which HSE06 had a factor of 14 and 61%. The four are from one study, by way of a later paper's figure, of films rich in H whose ratio we took to be 1:1:1, and don't lie on one line: deuterium's slope up to 200 °C is 0.89 eV, and H's from 300 °C is 1.29. In crystalline ZnO, where we set no bar as measured slopes disagree, HSE06's diffusivity at 300 °C was about 85 times two measured ones, which traps may lower. Models of films' anneals and transistors' drift that were built on like calculations have missed their tests against measurements.", "cell": {"name": "cell 7", "atoms": "In42 Ga14 Zn14 O98", "side_Å": 12.91, "film's_density_g/cm³": 6.27, "defects_per_cm³": "5e+20"}, "search": "438 relaxations and 379 tried hops (19 of them in the last stage) gave 335 minima and 290 saddles that were kept. Of those, 3 sites and 15 tops were converged at 540 eV and kept, which in r²SCAN at 300 °C have 96% of the defect's time and 89% of the resistance. The main ones are given.", "lowest_sites": [{"site": "O 90 (In2Zn)", "hydrogen": [{"nearest_O_Å": 0.987, "next_O_Å": 1.86, "between_those_O_Å": 2.84, "nearest_O's_metals": "In at 2.11 Å (4 O), In at 2.16 Å (5 O)", "Bader_charge_e": 0.62}], "film's_change": {"furthest_move": "Zn by 1.57 Å", "move_over_0.5_Å": "1 Zn and 3 O", "bonds_broken": "1 In–O and 3 Zn–O", "bonds_made": "1 In–O, 1 Ga–O and 1 Zn–O"}, "over_the_lowest_eV": {"r²SCAN": 0.0, "HSE06": 0.01, "DD-PBE0": 0.01, "HISS": 0.03, "HSE06, relaxed": 0.02}, "share_of_the_defect's_time_in_r²SCAN": {"100 °C": "60%", "400 °C": "42%"}}, {"site": "O 90 (In2Zn)", "hydrogen": [{"nearest_O_Å": 0.983, "next_O_Å": 1.92, "between_those_O_Å": 2.89, "nearest_O's_metals": "In at 2.13 Å (5 O), In at 2.16 Å (5 O)", "Bader_charge_e": 0.61}], "film's_change": {"furthest_move": "Zn by 1.60 Å", "move_over_0.5_Å": "1 Zn, 2 O and 1 In", "bonds_broken": "2 In–O and 3 Zn–O", "bonds_made": "2 In–O, 1 Ga–O and 1 Zn–O"}, "over_the_lowest_eV": {"r²SCAN": 0.01, "HSE06": 0.0, "DD-PBE0": 0.0, "HISS": 0.0, "HSE06, relaxed": 0.0}, "share_of_the_defect's_time_in_r²SCAN": {"100 °C": "39%", "400 °C": "39%"}}], "lowest_way_across_in_r²SCAN": {"steps": 14, "sites": "O 119 (InGaZn), O 81 (In3), O 157 (In3), O 144 (In4), O 90 (In2Zn), O 134 (InGaZn), O 119 (InGaZn)"}, "limiting_steps": [{"step": "the proton turns on its O", "top": "a saddle", "sites": ["InGaZn"], "H_moves_Å": 2.78, "film's_change": {"furthest_move": "O by 0.92 Å", "move_over_0.5_Å": "1 O", "bonds_broken": "1 In–O", "bonds_made": "1 In–O"}, "hydrogen": [{"nearest_O_Å": 0.96, "next_O_Å": 2.11, "between_those_O_Å": 2.77, "nearest_O's_metals": "Ga at 1.93 Å (5 O), Zn at 1.98 Å (5 O)", "Bader_charge_e": 0.53}], "atoms_within_3.5_Å_of_the_moving_H_xyz": "H 0.00 0.00 0.00; O 0.88 0.28 -0.27; O -1.80 0.75 -0.80; Zn 1.66 0.73 1.49; In -0.87 -0.56 -2.21; In -2.23 -0.59 0.84; Ga 2.14 -1.02 -0.95; Zn -1.21 2.33 0.24; O 0.69 -1.89 -1.92; O -1.85 -2.00 -0.73; O 0.51 2.46 1.33; O -1.89 1.26 1.89; O 2.65 -1.44 0.84; O 0.52 2.94 -1.54; Ga 1.63 1.83 -2.42; O 0.57 -3.31 0.78; O -1.73 -1.85 2.36; O 0.94 0.55 3.29; O 2.95 0.50 -1.78", "imaginary_wavenumber_cm⁻¹": 378, "over_the_lowest_site_eV": {"r²SCAN": 1.21, "HSE06": 1.21, "DD-PBE0": 1.21, "HISS": 1.2, "HSE06, relaxed": 1.2}, "prefactor_from_r²SCAN's_lowest_site_THz": {"100 °C": 30.0, "200 °C": 32.0, "300 °C": 33.0, "400 °C": 35.0}, "share_of_the_network's_resistance_in_r²SCAN": {"100 °C": "86%", "400 °C": "50%"}, "sets_the_barrier_in": ["r²SCAN"]}, {"step": "the proton turns on its O", "top": "a saddle", "sites": ["InGaZn"], "H_moves_Å": 2.81, "film's_change": {"furthest_move": "O by 0.95 Å", "move_over_0.5_Å": "1 O", "bonds_broken": "1 In–O", "bonds_made": "1 In–O"}, "hydrogen": [{"nearest_O_Å": 0.96, "next_O_Å": 2.12, "between_those_O_Å": 2.79, "nearest_O's_metals": "Ga at 1.94 Å (5 O), Zn at 1.98 Å (4 O)", "Bader_charge_e": 0.54}], "atoms_within_3.5_Å_of_the_moving_H_xyz": "H 0.00 0.00 0.00; O 0.89 0.23 -0.29; O -1.80 0.77 -0.81; Zn 1.65 0.77 1.46; In -0.83 -0.51 -2.21; In -2.25 -0.56 0.84; Ga 2.11 -1.11 -0.97; Zn -1.18 2.34 0.22; O -1.86 -1.95 -0.73; O 0.52 2.46 1.30; O 0.66 -1.98 -1.93; O -1.89 1.28 1.89; O 2.64 -1.58 0.78; O 0.51 2.93 -1.50; O -1.66 -1.87 2.31; O 0.91 0.51 3.24", "imaginary_wavenumber_cm⁻¹": 394, "over_the_lowest_site_eV": {"r²SCAN": 1.32, "HSE06": 1.36, "DD-PBE0": 1.37, "HISS": 1.44, "HSE06, relaxed": 1.36}, "prefactor_from_r²SCAN's_lowest_site_THz": {"100 °C": 72.0, "200 °C": 71.0, "300 °C": 72.0, "400 °C": 74.0}, "share_of_the_network's_resistance_in_r²SCAN": {"100 °C": "7%", "400 °C": "17%"}}, {"step": "the proton moves to another O", "top": "a saddle", "sites": ["In2Zn", "In4"], "H_moves_Å": 2.1, "film's_change": {"furthest_move": "Zn by 1.47 Å", "move_over_0.5_Å": "1 Zn, 2 O and 1 In", "bonds_broken": "4 In–O, 1 Ga–O and 1 Zn–O", "bonds_made": "3 In–O and 2 Zn–O"}, "hydrogen": [{"nearest_O_Å": 1.187, "next_O_Å": 1.28, "between_those_O_Å": 2.47, "nearest_O's_metals": "In at 2.12 Å (5 O), In at 2.21 Å (5 O), Zn at 2.30 Å (4 O)", "Bader_charge_e": 0.6}], "atoms_within_3.5_Å_of_the_moving_H_xyz": "H 0.00 0.00 0.00; O 0.48 -1.07 -0.14; O -0.61 1.12 0.10; In -1.37 -1.52 -1.06; In 1.41 2.05 0.26; Zn 0.87 -1.00 2.13; O 1.83 0.56 1.83; In 1.69 -1.07 -1.99; O 2.29 1.09 -1.36; In -1.30 1.94 2.08; In -2.39 1.83 -1.09; O -2.43 0.02 -2.12; O -0.13 -1.56 -2.85; O -2.10 0.15 2.50; O -2.72 -1.91 0.48; O -0.12 1.69 -3.02", "imaginary_wavenumber_cm⁻¹": 903, "over_the_lowest_site_eV": {"r²SCAN": 1.2, "HSE06": 1.19, "DD-PBE0": 1.2, "HISS": 1.22, "HSE06, relaxed": 1.2}, "prefactor_from_r²SCAN's_lowest_site_THz": {"100 °C": 1300.0, "200 °C": 590.0, "300 °C": 370.0, "400 °C": 270.0}, "share_of_the_network's_resistance_in_r²SCAN": {"100 °C": "2%", "400 °C": "7%"}}, {"step": "the proton turns on its O", "top": "a saddle", "sites": ["In3"], "H_moves_Å": 2.45, "film's_change": {"furthest_move": "O by 0.53 Å", "move_over_0.5_Å": "1 O"}, "hydrogen": [{"nearest_O_Å": 0.954, "next_O_Å": 2.24, "between_those_O_Å": 3.07, "nearest_O's_metals": "In at 2.07 Å (6 O), In at 2.15 Å (6 O)", "Bader_charge_e": 0.52}], "atoms_within_3.5_Å_of_the_moving_H_xyz": "H 0.00 0.00 0.00; O -0.92 0.12 -0.22; In 1.94 -0.05 -1.00; O 1.59 -1.49 0.50; In -1.69 -0.05 1.70; O 1.53 1.90 -0.23; O 0.10 1.10 2.33; O 0.62 -0.90 -2.41; In -1.49 -0.03 -2.29; In 1.41 -0.51 2.28; O -0.30 -1.79 2.68; Ga 0.85 2.54 -1.89", "imaginary_wavenumber_cm⁻¹": 776, "over_the_lowest_site_eV": {"r²SCAN": 1.19, "HSE06": 1.24, "DD-PBE0": 1.24, "HISS": 1.25, "HSE06, relaxed": 1.24}, "prefactor_from_r²SCAN's_lowest_site_THz": {"100 °C": 54.0, "200 °C": 54.0, "300 °C": 56.0, "400 °C": 58.0}, "share_of_the_network's_resistance_in_r²SCAN": {"100 °C": "0%", "400 °C": "3%"}, "sets_the_barrier_in": ["HSE06", "DD-PBE0", "HISS", "HSE06, relaxed"]}], "long-range_barrier_eV": {"r²SCAN": 1.21, "HSE06": 1.24, "DD-PBE0": 1.24, "HISS": 1.25, "HSE06, relaxed": 1.24}, "its_range_across_methods": {"eV": 0.03, "percent_of_their_mean": 3}, "that_barrier_plus_the_lowest_site's_formation_energy_eV": {"r²SCAN": -0.39, "HSE06": -0.22, "DD-PBE0": 0.11, "HISS": 0.09, "HSE06, relaxed": -0.18}, "level_(+1/−1)_between_the_lowest_forms,_with_H⁻_alone_at_−1,_from_the_conduction_edge_eV": {"r²SCAN": 1.32, "HSE06": 1.17, "DD-PBE0": 0.83, "HISS": 0.79, "HSE06, relaxed": 1.14}, "that_level_with_the_lower_of_H⁻_and_a_hydroxyl_beside_two_trapped_electrons_eV": {"r²SCAN": 0.97, "HSE06": 0.81, "DD-PBE0": 0.48, "HISS": 0.51, "HSE06, relaxed": 0.78}, "methods_agree_on_that_one's_sign": true, "note_on_it": "In r²SCAN it rests on a shallow trap, whose electrons the band may take in a larger cell.", "diffusivity": {"100 °C": {"log10_of_D_in_cm²/s": {"r²SCAN": -17.4, "HSE06": -17.4, "DD-PBE0": -17.4, "HISS": -17.3, "HSE06, relaxed": -17.3}, "range_in_decades": 0.2, "log10_of_D_at_the_edge": "the same", "proton's_over_deuteron's_in_r²SCAN": 1.5}, "200 °C": {"log10_of_D_in_cm²/s": {"r²SCAN": -13.9, "HSE06": -13.9, "DD-PBE0": -14.0, "HISS": -13.9, "HSE06, relaxed": -13.8}, "range_in_decades": 0.1, "log10_of_D_at_the_edge": "the same", "proton's_over_deuteron's_in_r²SCAN": 1.5}, "300 °C": {"log10_of_D_in_cm²/s": {"r²SCAN": -11.7, "HSE06": -11.7, "DD-PBE0": -11.7, "HISS": -11.7, "HSE06, relaxed": -11.6}, "range_in_decades": 0.1, "log10_of_D_at_the_edge": "the same", "proton's_over_deuteron's_in_r²SCAN": 1.5}, "400 °C": {"log10_of_D_in_cm²/s": {"r²SCAN": -10.1, "HSE06": -10.1, "DD-PBE0": -10.1, "HISS": -10.1, "HSE06, relaxed": -10.1}, "range_in_decades": 0.1, "log10_of_D_at_the_edge": "the same", "proton's_over_deuteron's_in_r²SCAN": 1.4}}, "Arrhenius_fit_of_D": {"activation_energy_eV": {"r²SCAN": 1.21, "HSE06": 1.21, "DD-PBE0": 1.21, "HISS": 1.19, "HSE06, relaxed": 1.2}, "log10_of_D0_in_cm²/s": {"r²SCAN": -1.1, "HSE06": -1.0, "DD-PBE0": -1.1, "HISS": -1.2, "HSE06, relaxed": -1.1}}, "notes": ["The defect was undone at 56 minima of charge +1, and the film gained under 0.05 eV at each.", "At 1 of the converged sites and tops the run in relaxed HSE06 failed or moved away, so the HSE06 single point stands in, plus the others' mean change on relaxing."], "run_times": ["rough r²SCAN relaxations of a search, in our DFT code, 10 runs (168 atoms): 33 to 105 s each on 8 vCPUs (AMD EPYC, Intel Xeon).", "rough r²SCAN searches for saddles, from guesses or nudged elastic bands, with their descents, in our DFT code, 119 runs (169 atoms): 29 to 153 s each on one H200.", "rough r²SCAN relaxations of a search, in our DFT code, 52 runs (168 atoms): 8 to 21 s each on one H200.", "rough r²SCAN searches for saddles, from guesses or nudged elastic bands, with their descents, in our DFT code (169 atoms): 51 s on one H100.", "rough r²SCAN searches for saddles, from guesses or nudged elastic bands, with their descents, in our DFT code, 19 runs (169 atoms): 222 to 784 s each on 8 vCPUs (AMD EPYC, Intel Xeon).", "r²SCAN relaxation and single point, in our DFT code, 3 runs (169 atoms): 13 to 17 s each on one H200.", "single points in HSE06, DD-PBE0, HISS, with the search for lower states, in our DFT code, 15 runs (169 atoms): 39 to 70 s each on one H200.", "HSE06 relaxation and single point, in our DFT code, 3 runs (169 atoms): 22 to 38 s each on one H200.", "the whole cell's rough r²SCAN force constants, by finite differences, in our DFT code, 15 runs (169 atoms): 134 to 173 s each on one H200.", "r²SCAN saddle search and single point, in our DFT code, 12 runs (169 atoms): 14 to 19 s each on one H200.", "HSE06 saddle search and single point, in our DFT code, 11 runs (169 atoms): 28 to 56 s each on one H200.", "the molecule H₂ in each method, in our DFT code (2 atoms): 46 s on one H200.", "r²SCAN saddle search and single point, in our DFT code, 3 runs (169 atoms): 189 to 429 s each on 8 vCPUs (AMD EPYC, Intel Xeon).", "single points in HSE06, DD-PBE0, HISS, with the search for lower states, in our DFT code, 3 runs (169 atoms): 42 to 57 s each on one H100.", "HSE06 saddle search and single point, in our DFT code, 3 runs (169 atoms): 31 to 37 s each on one H100.", "the whole cell's rough r²SCAN force constants, by finite differences, in our DFT code, 3 runs (169 atoms): 148 to 174 s each on one H100."]}